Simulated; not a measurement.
{"material": "amorphous Si₅₉Al₄₁ oxynitride with 47% N", "nominal_atomic_percent": {"Al": 16.71, "N": 27.84, "O": 31.4, "Si": 24.05}, "how_its_cells_were_made": "The learned potential PET-MAD-S 1.6 cooled 6 melts of about 101 atoms (starting temperature 3800 to 4300 K) at 85 to 94 K/ps, with its pressure corrected to DFT's, to 45% of their starting temperature, and then to 300 K in a few ps. VASP, in r²SCAN+rVV10 without spin, then relaxed each glass's atoms and volume at 0 K. Springs kept the hot anions from pairing. So fast a quench leaves more disorder than a real glass has, and the composition may really crystallise or unmix.", "cell": "Number 4 of 6. One cell's values scatter about the glass's.", "atoms_in_the_cell": {"Al": 16, "N": 28, "O": 32, "Si": 25}, "structure": {"method": "A learned potential's quench, last relaxed in r²SCAN+rVV10 by our DFT code.", "cubic_cell_side_angstrom": 10.547, "positions_angstrom": {"Al": [[3.16, 5.62, 8.5], [9.18, 0.04, 0.02], [10.09, 10.53, 5.89], [3.75, 2.84, 7.84], [7.94, 4.78, 0.45], [5.33, 0.15, 4.17], [8.01, 10.43, 7.85], [1.11, 1.57, 0.26], [6.54, 3.96, 6.1], [0.32, 2.87, 3.72], [5.81, 4.14, 8.75], [7.31, 8.04, 10.38], [8.58, 4.5, 3.81], [7.62, 1.4, 4.73], [0.88, 10.2, 8.57], [3.17, 3.38, 0.22]], "N": [[9.31, 1.7, 3.19], [6.65, 8.76, 1.47], [0.21, 2.09, 5.41], [7.54, 6.46, 0.87], [10.34, 4.57, 3.79], [2.0, 2.89, 7.29], [4.35, 1.28, 3.13], [8.45, 9.24, 9.44], [4.24, 3.69, 1.75], [3.96, 4.12, 9.23], [10.55, 0.74, 9.64], [7.15, 5.03, 7.63], [4.18, 1.03, 8.11], [0.73, 7.08, 3.13], [1.29, 3.4, 0.15], [6.15, 7.42, 9.01], [7.99, 3.23, 5.13], [6.52, 7.48, 6.23], [6.85, 3.64, 10.1], [9.85, 4.05, 7.11], [0.59, 8.35, 8.77], [8.77, 6.8, 8.1], [10.45, 9.83, 4.2], [5.57, 2.96, 7.28], [8.62, 1.08, 6.44], [3.26, 7.22, 9.35], [8.16, 1.47, 0.57], [1.63, 5.17, 5.65]], "O": [[3.82, 5.4, 6.86], [3.75, 3.41, 4.97], [2.42, 9.83, 9.4], [6.68, 2.32, 2.73], [6.36, 10.05, 7.15], [2.97, 1.45, 10.49], [4.93, 6.33, 1.58], [6.93, 1.17, 8.71], [1.06, 0.2, 6.92], [0.33, 6.04, 0.43], [8.04, 5.9, 4.59], [4.77, 9.57, 9.88], [1.28, 5.17, 8.53], [4.28, 8.58, 7.42], [5.48, 1.56, 0.51], [5.69, 5.12, 5.11], [9.38, 4.62, 9.64], [1.67, 8.16, 0.82], [4.86, 9.28, 4.98], [9.14, 9.92, 1.79], [6.13, 7.24, 3.52], [3.56, 5.69, 3.85], [7.14, 10.42, 3.68], [5.95, 1.21, 5.51], [8.39, 3.94, 1.99], [10.31, 7.14, 5.3], [2.75, 1.12, 5.23], [0.81, 0.68, 1.78], [2.49, 5.66, 1.55], [9.32, 9.31, 7.08], [1.94, 2.66, 3.2], [8.62, 8.17, 3.45]], "Si": [[10.22, 0.25, 2.8], [0.5, 4.7, 10.07], [10.17, 8.13, 3.99], [6.58, 6.47, 4.84], [1.95, 8.2, 9.76], [6.86, 1.98, 10.2], [5.16, 2.26, 2.01], [5.47, 8.83, 6.37], [8.2, 2.28, 2.03], [7.77, 9.27, 2.61], [3.77, 0.29, 9.56], [3.21, 2.16, 4.03], [7.04, 6.79, 7.71], [6.32, 7.1, 1.9], [3.38, 4.97, 5.32], [1.29, 6.75, 1.57], [0.54, 5.89, 4.48], [4.63, 8.18, 8.97], [5.7, 1.22, 7.3], [1.04, 4.3, 7.03], [3.89, 5.29, 2.29], [9.3, 2.68, 6.15], [1.61, 1.62, 6.25], [9.53, 8.28, 8.4], [8.85, 5.08, 8.07]]}}, "density": {"method": "The volume that VASP's r²SCAN+rVV10 gave after the learned potential's quench.", "known_error": "It was 4% from the measured density (root mean square) in 45 oxide glasses and dense films.", "g_per_cm3": 2.88}, "thermal_conductivity": {"method": "Calculated by the harmonic theory of Allen and Feldman, in r²SCAN+rVV10 without spin, by our plane-wave PAW DFT code. That relaxed the cell's atoms again at its volume, to 0.003 eV/Å, and found its force constants by perturbation theory, at 500 eV and Γ. They were interpolated to 4×4×4 wavevectors, with the long-ranged forces of the Born charges. A mode's diffusivity sums its couplings to the others by the heat flux, and we gave that sum's delta function a Gaussian's standard deviation of 1.7 meV, which is four spacings of the lower half of the modes. The modes have Bose–Einstein statistics, and the structure is frozen at every temperature. Anharmonicity, the long free paths of sound waves, any electrons' heat and a film's interfaces are left out.", "known_error": "It usually reads low, and it failed its check on films. For about 55 bulk oxide glasses at room temperature, it gave a median 0.8 of the measured value, and 0.65 to 1.1 for eight in ten. About a quarter of those were measured as diffusivities, which we multiplied by our own heat capacities. For 19 oxide and nitride films the median was 0.8 too, but that range was 0.5 to 1.6, and it predicted the changes between one laboratory's films no better than assuming none. In–Zn and In–Ga–Zn oxides read 0.45 to 0.75, and no oxide of Hf or Zr could be checked. Other temperatures are nearly unchecked, and the cold values can be much lower still, as Si₃N₄'s was at 100 K.", "cautions": ["Some of these results are doubtful; see the notes after them."], "at_300_k_w_per_m_k": 1.21, "along_x_y_and_z_at_300_k_w_per_m_k": [1.23, 1.28, 1.12], "by_temperature_w_per_m_k": {"100 K": 0.467, "150 K": 0.735, "200 K": 0.94, "250 K": 1.09, "300 K": 1.21, "400 K": 1.37, "500 K": 1.47, "600 K": 1.53}, "notes_on_the_results": {"cautions": ["In this cell, halving or doubling the Gaussian changes the value at 100 K by 12%."]}}, "dielectric_response": {"method": "Perturbation theory in r²SCAN+rVV10 by our DFT code, on a shifted 2×2×2 mesh, with the ions' part from the harmonic modes at Γ. One soft mode can dominate that part in a cell.", "known_error": "These weren't themselves checked against measurements. In 356 oxide cells both constants were a median 2% above those of a method in VASP, whose static constant erred by about 25% against measured oxides. That one was 1.6 to 1.8 times too high for five of nine films with much La or Zr, and only 0.4 to 0.6 of the four highest measured constants, those of Nb₂O₅, SrTa₂O₆, LaLuO₃ and a bismuth borate.", "electronic_dielectric_constant": 3.2, "static_dielectric_constant": 7.46, "mean_born_charges_e": {"Al": 2.68, "N": -2.22, "O": -1.91, "Si": 3.22}}, "run_times": ["r²SCAN+rVV10 relaxation, perturbation theory with a field and Allen–Feldman sums in our DFT code (101 atoms): 367 s on 16 vCPUs (AMD EPYC)."]}